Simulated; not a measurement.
{"formula": "YGa2", "space_group": "P6/mmm", "property": "relaxed structure and ground state", "method": {"name": "r²SCAN", "program": "dft", "in_general": "The crystal is relaxed with density functional theory in a plane-wave PAW code, using r²SCAN, a meta-GGA functional, with spin. DFT starts from a learned potential's guess (PET-MAD or PET-OMat) where that lies near the starting structure, and from the starting structure too where the guess goes far. A few collinear magnetic orders are tried wherever a moment survives, and the relaxation keeps the starting symmetry unless such an order lowers it. All this is at 0 K, for perfectly ordered crystals, without zero-point energy, spin–orbit coupling, a Hubbard U or long-range dispersion forces."}, "values": {"volume_Å3_per_atom": 20.82, "density_g_per_cm3": 6.07, "formation_energy_eV_per_atom": -0.773, "cohesive_energy_eV_per_atom": 4.04, "band_gap_eV": 0.0, "magnetic_order": "none"}, "structure": {"cell": {"a": 4.176, "c": 4.135}, "sites": [["Y", "1a", 0, 0, 0], ["Ga", "2d", "1/3", "2/3", 0.5]], "relaxed_in": "r²SCAN", "starting_structure": "a measured one from the Crystallography Open Database", "before_relaxation": {"space_group": "P6/mmm", "cell": {"a": 4.217, "c": 4.111}, "sites": [["Y", "1a", 0, 0, 0], ["Ga", "2d", "1/3", "2/3", 0.5]]}}, "measured": ["Measured at an unlisted temperature: a = 4.217 Å and c = 4.111 Å (Yatsenko et al., Journal of the Less-Common Metals 64, 185, 1979; COD 1523117). The relaxed volume is 1.4% smaller."], "notes_on_the_results": {"notes": ["Relaxed YGa₂: space group P6/mmm, 3 atoms in the primitive cell, 20.82 Å³ per atom, 6.07 g/cm³", "Neighbours: Y has 12 Ga at 3.18 Å. Ga has 3 Ga at 2.41 Å and 6 Y at 3.18 Å.", "Formation energy: −0.773 eV per atom, from hcp Y (space group P6_3/mmc, ferromagnetic in r²SCAN, unlike the real metal; the moments lower it by about 40 meV per atom) and α-Ga (space group Cmce).", "Magnetism: no moments. No lower state came from starting with parallel spins.", "Band gap (r²SCAN): none, so it is a metal. The density of states at the Fermi level, averaged over about 0.1 eV, is 0.36 per eV per atom."]}, "run_times": {"this_calculation": ["r²SCAN single point, 4 runs (3 atoms): from 3 s (9×9×9 k-mesh, light settings) to 6 s (9×9×9 k-mesh, spin-polarised, light settings) on 4 vCPUs, summing to 17 s.", "r²SCAN relaxation, 2 runs (3 atoms, 5 steps): 11 s (16×16×16 k-mesh) and 12 s (9×9×9 k-mesh) on 4 vCPUs.", "r²SCAN single point with band energies (3 atoms, 10×10×10 k-mesh, bands at 278 k-points): 10 s on 4 vCPUs (Intel Xeon Platinum 8488C).", "Together these used 3.3 vCPU-minutes."]}}